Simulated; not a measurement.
{"formula": "HgMnGa4S8", "space_group": "P-4", "property": "relaxed structure and formation energy", "method": {"name": "r²SCAN", "program": "dft", "known_error": "On compounds other than oxides and halides in our tests, it missed measured formation enthalpies by 0.06 eV per atom and volumes by 1.6% on average. Its competing phases and elements may have used any of our builds. Put on one zero, their energies agreed within 0.13 meV per atom in nine of ten, but about one magnetic run in fifty ended in another state."}, "notes": ["A learned potential took the relaxation's first steps, and DFT finished it. No distortion of lower symmetry was looked for, except any that an order of spins or orbitals brings, so the crystal may be unstable against one.", "The values with spin–orbit coupling rest on a further run, with no atom moved and the spins started along c. All the others leave it out.", "The hull is built from a list of measured and predicted phases of these elements, in the same method. Most of those were relaxed by a learned potential and then loosely by DFT, which in a few left the potential's cell as it was.", "In our tests the cohesive energies of 22 transition metals missed by 0.4 eV per atom on average, and a compound carries its elements' errors in proportion.", "A label such as Ga1 counts that element's sites, in the structure's order.", "Our list of phases has no other structure of this formula, so none was compared.", "Its gap is called direct or indirect in the zone of the magnetic cell, which is twice as large as the crystal's primitive cell and folds its bands.", "r²SCAN can choose the wrong magnetic order, or give one to a crystal that really has none."], "caution": "Some of these results are doubtful; see the notes after them.", "values": {"formation_energy_eV_per_atom": -0.797, "energy_above_hull_meV_per_atom": 1, "cohesive_energy_eV_per_atom": 3.56, "band_gap_eV": 2.14, "gap_is_direct": false, "least_direct_gap_eV": 2.16, "density_g_per_cm3": 4.19, "volume_Å3_per_atom": 22.39, "magnetic_order": "antiferromagnetic", "kind_of_order_is_decided_in_this_method": true, "net_moment_μB_per_formula_unit": 0.0, "formation_energy_with_spin_orbit_eV_per_atom": -0.799, "band_gap_with_spin_orbit_eV": 2.14, "dimensions_of_bonding": 3, "is_polar": false, "nearest_neighbours_Å": {"Ga–S": 2.28, "Mn–S": 2.44, "Hg–S": 2.55}, "neighbours": {"Hg": "4 S at 2.55 Å [HgS₄ tetrahedron]", "Mn": "4 S at 2.44 Å [MnS₄ tetrahedron, angles 107 to 114°]", "Ga1, Ga2 and Ga3": "4 S at 2.28 to 2.29 Å [GaS₄ tetrahedron, angles 103 to 118°]", "S1": "2 Ga at 2.28 and 2.29 Å and 1 Mn at 2.44 Å", "S2": "2 Ga at 2.29 Å (112° apart) and 1 Hg at 2.55 Å"}, "shortest_distances_of_other_pairs_Å": {"Mn–Ga": 3.75, "Ga–Ga": 3.75, "Hg–Ga": 3.79}, "lowest_mixture_of_other_formulas": [{"formula": "HgGa2S4", "space_group": "I-4", "share_of_atoms": 0.5, "formation_energy_eV_per_atom": -0.677, "structure_is_from": "the Materials Project"}, {"formula": "MnGa2S4", "space_group": "I-4", "share_of_atoms": 0.5, "formation_energy_eV_per_atom": -0.919, "structure_is_from": "the Materials Project"}], "energy_above_that_mixture_meV_per_atom": 1}, "structure": {"cell": {"a": 5.526, "c": 10.262}, "sites": [["Hg", "1a", 0, 0, 0], ["Mn", "1d", 0.5, 0.5, 0.5], ["Ga", "1b", 0, 0, 0.5], ["Ga", "1c", 0.5, 0.5, 0], ["Ga", "2g", 0, 0.5, 0.2524], ["S", "4h", 0.2357, 0.2414, 0.3709], ["S", "4h", 0.2699, 0.271, 0.8617]], "relaxed_in": "r²SCAN", "before_relaxation": {"source": "a calculated one, made by putting other elements into a structure from the Materials Project or the Crystallography Open Database and relaxing it with the learned potential PET-OMat", "space_group": "P-4", "cell": {"a": 5.56, "c": 10.36}, "sites": [["Hg", "1a", 0, 0, 0], ["Mn", "1d", 0.5, 0.5, 0.5], ["Ga", "1b", 0, 0, 0.5], ["Ga", "1c", 0.5, 0.5, 0], ["Ga", "2g", 0, 0.5, 0.2536], ["S", "4h", 0.2395, 0.2426, 0.3719], ["S", "4h", 0.2685, 0.2714, 0.8607]]}}, "notes_on_the_results": {"notes": ["Through its 4 S, Hg shares corners with 8 Ga. Through its 4 S, Mn shares corners with 8 Ga. Through its 4 S, Ga1 shares corners with 4 Mn and 4 Ga (Ga–S–Ga 110°). Through its 4 S, Ga2 shares corners with 4 Hg and 4 Ga (Ga–S–Ga 112°). Through its 4 S, Ga3 shares corners with 2 Hg, 2 Mn and 4 Ga (Ga–S–Ga 110 to 112°).", "The formation energy is relative to solid Hg, antiferromagnetic δ-Mn (lower in r²SCAN than its usual form), α-Ga and orthorhombic S₈.", "Without a U, the gap in r²SCAN of a compound with moments on an open d shell can be several times too narrow."]}, "run_times": {"relaxation_and_ground_state": ["The learned potential PET-OMat, first guess at the structure, which DFT may not use (14 atoms): 8 s on 4 vCPUs (Intel Xeon).", "r²SCAN single point, 6 runs (spin-polarised): from 14 s (14 atoms, 32 k-points, light settings) to 34 s (28 atoms, 18 k-points, light settings) on 4 vCPUs (Intel Xeon), summing to 2.5 min.", "r²SCAN single point, 4 runs (spin-polarised): from 7 s (28 atoms, 16 k-points, light settings) to 47 s (28 atoms, 64 k-points) on 16 vCPUs, summing to 86 s.", "r²SCAN relaxation (14 atoms, 36 k-points, spin-polarised, 5 steps): 11 s on 16 vCPUs (Intel Xeon).", "r²SCAN single point with band energies, 4 runs (28 atoms, spin-polarised): from 23 s (12 k-points, bands at 10 k-points) to 1.7 min (64 k-points, bands at 36 k-points) on 16 vCPUs, summing to 3.9 min.", "r²SCAN+SOC single point with band energies (28 atoms, 12 k-points, bands at 10 k-points): 22 s on 16 vCPUs (AMD EPYC).", "Together these used 1.7 vCPU-hours."]}}